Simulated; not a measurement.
{"formula": "Pb3Te2Cl2", "space_group": "C2/m", "property": "orbital make-up of the electronic states", "method": {"name": "r²SCAN+rVV10, with Löwdin's projections of the states", "program": "our DFT code", "known_error": "In our tests on 61 crystals, our DFT code and VASP agreed within 0.05 eV on a centre and 1 point on a share nine times in ten, but another choice of orbitals often changes a share by 10 to 60% of itself, and typically moves a centre by 0.1 eV, or by 0.3 for an early metal's d and 0.7 for a metal's p."}, "notes": ["Our DFT code projects the states on free atoms' orbitals, made orthogonal by Löwdin's method, and our own script averages over energy, so counts and shares are approximate.", "A shell's centre is the mean energy of the middle 80% of its filled states, over all its element's atoms, and its marks are the means around their 10% and 90% points. Its count includes its share of the bonds, so a formally empty shell has one too.", "Energies are from the valence-band top, and states are counted down to −17 eV. A shell may have gaps between its marks, so its centre is a mean and needn't be a level. Weight in a distant band can pull a mark far out, and the centre too.", "The shares of the highest filled and the lowest empty state are means over any states that are degenerate with them. Those within 0.3 eV can differ, since a flatter band nearby can outweigh that state.", "The rest of the states lies in shells that aren't named, such as most elements' outer s, or in no orbital, as between the atoms.", "These states are calculated without spin–orbit coupling, which would split Pb 6p and Te 5p, and could mix or swap the make-up of the band edges.", "The remaining notes are on the crystal's structure and ground state.", "Without spin–orbit coupling, the gap in r²SCAN+rVV10 of a compound of Pb, Bi or Po can be far wider than the real one, as it is in PbTe and Bi₂Te₃.", "With spin–orbit coupling a gap in r²SCAN+rVV10 is usually too narrow, so it needn't be nearer the real one than the gap without."], "values": {"filled_shells": {"Pb 6s": {"electrons_per_atom": 2.0, "centre_eV": -7.49, "lower_mark_eV": -9.7, "upper_mark_eV": -1.9}, "Pb 6p": {"electrons_per_atom": 1.6, "centre_eV": null, "lower_mark_eV": null, "upper_mark_eV": -1.1}, "Te 5s": {"electrons_per_atom": 1.8, "centre_eV": -10.5, "lower_mark_eV": -11.5, "upper_mark_eV": -7.2}, "Te 5p": {"electrons_per_atom": 4.4, "centre_eV": -1.78, "lower_mark_eV": -4.9, "upper_mark_eV": -0.7}, "Cl 3p": {"electrons_per_atom": 5.5, "centre_eV": -3.51, "lower_mark_eV": -4.8, "upper_mark_eV": -2.1}}, "shares_within_0.3_eV_of_the_valence_band_top_percent": {"Te 5p": 68, "Pb 6s": 17, "Pb 6p": 10, "Cl 3p": 3, "Te 5s": 1, "the rest": 1}, "shares_within_0.3_eV_of_the_conduction_band_bottom_percent": {"Pb 6p": 76, "Te 5s": 10, "Te 5p": 4, "Cl 3p": 1, "the rest": 8}, "shares_of_the_highest_filled_state_percent": {"Te 5p": 68, "Pb 6s": 18, "Pb 6p": 7, "Cl 3p": 4, "Te 5s": 1, "the rest": 1}, "shares_of_the_lowest_empty_state_percent": {"Pb 6p": 77, "Te 5s": 11, "Te 5p": 2, "the rest": 9}}, "structure": {"cell": {"a": 14.883, "b": 4.523, "c": 7.605, "beta": 106.63}, "sites": [["Pb", "2a", 0, 0, 0], ["Pb", "4i", 0.244, 0, 0.7632], ["Te", "4i", 0.3879, 0, 0.1572], ["Cl", "4i", 0.1448, 0, 0.3456]], "relaxed_in": "r²SCAN+rVV10", "starting_structure": "a calculated one from the Alexandria database"}, "ground_state": {"method": "r²SCAN+rVV10", "program": "our DFT code", "energy_above_hull_meV_per_atom": 78, "magnetic_order": "none"}, "notes_on_the_results": {"notes": ["Part of Pb 6p lies far down, among the s bands, which pull its lower mark down to −11.7 eV, and can pull its centre too, which comes out at −3.75 eV, so neither is given as a value."]}, "run_times": {"this_property": ["Our DFT code, r²SCAN+rVV10 single point with density of states (7 atoms, 144 k-points, 1,352-point k-mesh for the density of states): 29 s on 16 vCPUs (Intel Xeon)."]}}